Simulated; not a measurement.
{"formula": "RbFeF4", "space_group": "P4/mbm", "property": "magnetocrystalline anisotropy and orbital moments", "method": {"name": "r²SCAN with spin–orbit coupling, in the projected form, by second variation, without the spins' canting", "program": "dft", "known_error": "On insulators with first-row d³ or high-spin d⁵ ions in our tests, it missed the measured anisotropy by up to 0.35 meV per magnetic atom. On eight of those in the DFT code, second variation missed by up to 0.13 meV, which was half of that crystal's measured value, and gave the wrong sign for one with a tiny anisotropy. r²SCAN has no unique form for spins that can tilt. On 60 random magnets with small cells, in the DFT code but with older PAW data and coarser k-meshes, the spin–orbit part in its multicollinear form, which we trust less, differed from the projected form's by a median of 21%, and had the other sign for 6."}, "notes": ["In the calculated order, spins are opposed in all of the Fe–Fe pairs at 3.79 Å and in none at 5.36 Å. The real crystal's pattern can be another.", "The anisotropy is for 0 K, and includes the dipolar energy. We haven't tested the orbital moments against measurements.", "An element's sites are numbered as they come in the structure.", "The remaining notes are on the crystal's structure and ground state.", "A real form can lie above another if it is made at high pressure or temperature. DFT can also misrank two forms, as r²SCAN puts rutile above anatase, and hcp Co above bcc.", "In our tests on five chlorides and bromides, the gap in r²SCAN with a U was up to 1.5 eV too narrow. We have tested no fluoride, whose gap may be several eV too narrow.", "r²SCAN+U can choose the wrong magnetic order, or give one to a crystal that really has none."], "caution": "Some of these results are doubtful; see the notes after them.", "values": {"anisotropy_constant_MJ_per_m3": 0.092, "anisotropy_energy_meV_per_magnetic_atom": 0.053, "easy_axis": "c", "direction_is_clear_of_the_known_error": false, "orbital_moments_μB": {"spins along c": {"Fe": 0.011}, "spins along a": {"Fe": 0.012}}}, "structure": {"cell": {"a": 5.363, "c": 6.443}, "sites": [["Rb", "2c", 0, 0.5, 0.5], ["Fe", "2a", 0, 0, 0], ["F", "4e", 0, 0, 0.2934], ["F", "4g", 0.1868, 0.6868, 0]], "relaxed_in": "r²SCAN+U (U = 2.5 eV on Fe)", "starting_structure": "a calculated one from the Materials Project"}, "ground_state": {"method": "r²SCAN+U", "program": "dft", "energy_above_hull_meV_per_atom": 7, "magnetic_order": "antiferromagnetic"}, "notes_on_the_results": {"notes": ["Spin–orbit coupling is added to the collinear state by second variation. In r²SCAN the spin moments within atomic spheres are Fe ±3.96, F1 ±0.12 μB. This calculation leaves out the U, so its moments and gap differ from the ground state's. Without spin–orbit coupling, and on a rough k-mesh, the gap is about 2.5 eV.", "The easy axis comes out as c. Spins at right angles to it, along a, cost 0.053 meV per magnetic atom more, so K = 0.092 MJ/m³. In our tests on insulators semilocal functionals have missed by as much as this K, so which direction is easiest is in some doubt.", "In meV per magnetic atom, the energy along a less that along c is made of −0.008 from spin–orbit coupling in second variation and +0.061 from the dipolar fields between the atoms (without a sample's shape). Half the change in each element's spin–orbit energy is Rb +0.005, Fe +0.030, F −0.040. That splits what two elements cause together equally between them, and would add up to the first part if second order were exact.", "Orbital moments are means over a site's atoms, projected on orthogonalised (Löwdin) atomic orbitals, in second variation, and positive where parallel to the atom's spin.", "The elements' parts nearly cancel, so second variation may be far off a self-consistent result.", "The dipolar part is summed over the spin density of the run without spin–orbit coupling. It leaves out each atom's field on itself, taking an atom to be all the points that lie nearest to it. With touching spheres as the atoms, it would be +0.054 meV per magnetic atom, in place of +0.061.", "In its projected form, r²SCAN sees the spin density only along the direction that is being tested, so a tilt of the spins away from that direction has no exchange field. Symmetry lets the spins cant when they lie along some of these directions. The projected form leaves out the energy of that canting, which can exceed the whole anisotropy, and reverse its sign. Second variation in the multicollinear form, which includes canting but can also give an ion a false anisotropy, above all one of spin ½, would make the whole energy along a less that along c +0.151 meV per magnetic atom, in place of +0.053.", "The finest k-mesh has 288 points, with a smearing of 0.05 eV. The directions are compared by their free energies at that smearing. The PAW data and the cutoff, of 627 eV, are the defaults of the DFT code.", "The remaining notes are on the crystal's structure and ground state.", "The crystal lies 7 meV per atom above another structure of this formula, a measured one (COD 1000439) in space group Pbcm."]}, "run_times": {"this_property": ["r²SCAN single point (24 atoms, 36 k-points, spin-polarised): 19 s on 4 vCPUs (Intel Xeon).", "NumPy and SciPy, dipolar sum over the spin density: 19 s on 4 vCPUs (Intel Xeon).", "r²SCAN single point with force-theorem magnetic anisotropy, continued from the converged state, 3 runs (24 atoms, 36 k-points, spin-polarised): from 89 s to 4.5 min (288-point k-mesh for the non-self-consistent bands) on 4 vCPUs (Intel Xeon), summing to 9.5 min.", "Together these used 40 vCPU-minutes."]}}